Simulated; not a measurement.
{"formula": "Hf6FeAs2", "space_group": "P-62m", "property": "Bader charges", "method": {"name": "r²SCAN, with Bader's analysis of the density", "program": "our DFT code", "known_error": "In our tests on over 100 crystals, our DFT code's and VASP's mean charges of an element differed by 0.01 e in the median, and by about 0.3 e at most, in perchlorates, where our DFT code's match a calculation with all the electrons."}, "notes": ["Sites are numbered by element in the order of the structure's list, and are given only where an element's atoms differ by 0.05 e or more.", "A Bader charge is not an oxidation state: in a salt it's usually smaller, and in an alloy it also counts how the atoms share the space.", "Our own script averages the atoms' charges, and gives any maximum of the density on a bond between two like atoms of a non-metal or metalloid to those atoms.", "Electrons between the atoms, as in an electride, count as an atom's unless the density has a maximum there.", "The values leave out spin–orbit coupling.", "The remaining notes are on the crystal's structure and ground state.", "r²SCAN puts the magnetic metals Cr, Fe and Co too low in energy beside many of their compounds, so one that has been made can seem unstable, most of all where that element is among its competing phases.", "r²SCAN can give a metal moments that are too large, or that the real one lacks, and can choose the wrong order."], "caution": "The crystal's structure or ground state is in some doubt; see the notes after the results.", "values": {"mean_charges_e": {"Hf": 0.96, "Fe": -2.02, "As": -1.87}, "charges_of_unlike_sites_e": {"Hf1": 1.0, "Hf2": 0.92}, "mean_basin_volumes_Å3": {"Hf": 16.8, "Fe": 19.7, "As": 24.0}}, "structure": {"cell": {"a": 7.428, "c": 3.53}, "sites": [["Hf", "3f", 0.4092, 0, 0], ["Hf", "3g", 0.753, 0, 0.5], ["Fe", "1a", 0, 0, 0], ["As", "2d", "1/3", "2/3", 0.5]], "relaxed_in": "r²SCAN", "starting_structure": "a calculated one from the Open Quantum Materials Database"}, "ground_state": {"method": "r²SCAN", "program": "our DFT code", "energy_above_hull_meV_per_atom": 38, "magnetic_order": "antiferromagnetic", "kind_of_order_is_decided_in_this_method": false}, "notes_on_the_results": {"notes": ["The remaining notes are on the crystal's structure and ground state.", "The magnetic order is undecided, since the lowest states are too close to rank with confidence.", "In its magnetic order, a distortion shifts atoms by up to 0.06 Å, which is averaged out in the structure that is given."]}, "run_times": {"this_property": ["Our DFT code, r²SCAN single point with Bader charges (36 atoms, 168 k-points, spin-polarised): 54 min on 16 vCPUs (AMD EPYC)."]}}